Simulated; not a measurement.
{"material": "amorphous La₂O₃", "defect": "Ag in place of La", "method": "These results are calculated by density functional theory, in the hybrid HSE06 unless a key names another functional. The film is modelled by 6 periodic cells, with no surface, which were chosen from 9 for a low energy and a wide gap. First the learned potential PET-MAD-S 1.6 quenched them from the melt at about 400 K/ps, with springs to keep hot anions from pairing. r²SCAN then aged each by keeping whichever of over 100 local disturbances lowered it, and r²SCAN+rVV10 relaxed it to zero stress. Plain r²SCAN then relaxed its atoms once more. Each site is a random La atom of a cell. The film only relaxes about the defect, and isn't melted or annealed with it, so an impurity that was there during growth may be bonded otherwise. Our plane-wave PAW DFT code relaxed each charge at fixed volume and spin, first in r²SCAN (500 eV) from distorted starts and from the neighbouring charges' structures, and then in HSE06 (450 eV) from the best of those, and at some sites also from the bond that two holes make in the cell with nothing added, at Γ. Spin–orbit coupling and zero-point motion are left out. Charged cells have Kumagai and Oba's correction, and vertical levels that of Gake et al., both in our own code, with the film's dielectric constants from perturbation theory in r²SCAN, at Γ in one to three of its cells. A carrier that is trapped away from the defect gets a point charge of its own, even in a neutral cell. Where such a neutral has one pair and no spin, the defect's point charge is shifted by the dipole of the ions' moves. With a distant carrier the correction is rough, and can be off by more than the error stated below.", "known_error": "In our tests, mostly on vacancies, H and main-group guests in oxides and nitrides, a site's thermodynamic level in HSE06 moved by 0.05 eV in VASP at the same structures (root mean square), by 0.2 in a cell four times as large, and by 0.2 with 60% more starts, which moved a mean of six sites by 0.1. Most hardly moved, and a few by 1 eV or more. Those starts moved HSE06's vertical levels by 0.4 eV, and formation energies in both HSE06 and r²SCAN by 0.2, apart from two sites in Si₃N₄. Where we compared them, HSE06's gaps of such cells lay from about 1.5 eV under measured ones (SiO₂ and AlN) to about 1 over (Nb₂O₅), so whether a level near an edge is in a real film's gap isn't settled.", "check_against_measurements": "In HSE06, eleven vertical levels in amorphous oxides were 0.9 eV from measured absorption, photoemission and detrapping energies (root mean square), which misses our bar of 0.6, though an absorption also has the attraction that these leave out. The error in a change was 1.2 eV, against 2.1 for predicting none. HSE06's thermodynamic levels in two silicate glasses failed against redox potentials in melts: under 80% of pairs were in order, and changes were worse than predicting none. A melt compensates each charge and these cells don't, and the errors follow the defect's charge, by about 1 eV for each unit.", "definitions": "A level is the Fermi level at which two relaxed charges are equal in energy, whatever barrier lies between them. A vertical level keeps the atoms of its first charge, and has no attraction between electron and hole. Each method's edges are its own highest filled and lowest empty levels of the same cell with nothing added. They can be tail states, and they and the film's own traps can lie on the miscoordinated atoms that a fast quench leaves. U is the level at which a charge gains an electron less that at which it loses one. It is given only at sites where every carrier is on or beside the defect, and the spin on the Ag changes in both steps with no bond between anions made or broken, so its mean needn't be the difference of the mean levels. A carrier counts as spread if under about half of it lies in a sphere of 15 atoms' volume. So small a cell can't hold a shallow, hydrogen-like state. A state with no unpaired electron is spin-restricted. Some vertical levels' final states were also tried with two unpaired electrons, of parallel or opposed spins, and the lowest that is on or beside the defect counts. Each method has its own state of each charge, which is the lowest that it found before any correction, except that one with a spread carrier has to be 0.7 eV lower to count, and one with a carrier trapped elsewhere 0.5 eV. Charges that weren't tried can be lower, as the film itself can trap further carriers. A bond is any contact within 0.45 Å of the covalent radii's sum that no third atom bridges at over 80°. But two cations, or two anions, that have two N or O neighbours in common count as bonded only if they share a filled orbital near the gap. Formation energies have the Fermi level at the method's own valence edge, and exchange atoms with fcc Ag and double hcp La. They leave out what the glass itself gained, where undoing the defect shows a gain. If the Ag held all the change, its formal valence would be the charge plus 3. An atom's spin or share is that in its Voronoi cell. Where a state lists contacts between the film's cations, two that have an N or O neighbour in common appear only if they share a filled orbital near the gap. A real bond can be missing from that list.", "charges_tried": ["+1", "0", "−1", "−2"], "site": "5 of 6", "place_angstrom": [6.88, 8.6, 8.55], "bonds_of_the_La_that_was_there_in_r2scan": "O at 2.31, O at 2.43, O at 2.51, O at 2.52, O at 2.54, O at 2.54, O at 2.67 Å", "the_host_cells_atoms_by_number_of_bonds_in_r2scan": {"La": {"5": 8, "6": 17, "7": 15, "8": 2}, "O": {"3": 3, "4": 47, "5": 12, "6": 1}}, "structure_before_relaxing_made_from_the_r2scan_host": {"lattice_angstrom": [[12.421, 0.421, 0.186], [0.425, 12.312, 0.241], [0.185, 0.238, 12.143]], "positions_angstrom": {"La1": [4.16, 7.69, 5.84], "La2": [9.65, 11.9, 9.86], "La3": [10.95, 7.91, 4.19], "La4": [7.41, 8.99, 4.88], "La5": [1.46, 9.87, 4.12], "La6": [0.98, 8.54, 7.6], "La7": [1.62, 6.64, 2.17], "La8": [3.49, 9.17, 10.96], "La9": [10.35, 8.55, 9.67], "La10": [2.48, 11.75, 0.96], "La11": [3.89, 10.97, 7.68], "La12": [0.43, 1.17, 6.45], "La13": [2.88, 1.97, 9.9], "La14": [11.09, 0.85, 3.43], "La15": [5.96, 11.67, 10.76], "La16": [8.38, 11.49, 2.75], "La17": [4.83, 6.02, 12.04], "La18": [8.47, 5.75, 6.68], "La19": [6.52, 2.39, 9.13], "La20": [10.77, 6.17, 0.32], "La21": [4.8, 8.68, 2.32], "La22": [4.47, 5.54, 8.35], "La23": [11.04, 4.44, 4.1], "La24": [4.81, 12.5, 3.65], "La25": [1.34, 4.95, 6.2], "La26": [11.62, 10.38, 1.04], "La27": [1.58, 5.58, 10.2], "La28": [1.01, 11.6, 9.94], "La29": [7.2, 2.44, 3.92], "La30": [7.65, 8.65, 12.23], "La31": [7.83, 6.08, 2.73], "La32": [10.48, 10.85, 6.29], "La33": [9.29, 2.31, 6.63], "La34": [1.57, 3.12, 1.08], "La35": [8.09, 5.39, 10.48], "La36": [11.13, 4.41, 8.86], "La37": [4.08, 2.4, 6.28], "La38": [5.24, 2.47, 0.69], "La39": [7.07, 12.0, 6.69], "La40": [11.02, 2.14, 12.18], "La41": [4.62, 4.96, 3.65], "O42": [3.0, 7.71, 3.79], "O43": [6.21, 4.19, 10.94], "O44": [0.93, 1.55, 11.61], "O45": [8.65, 6.51, 12.48], "O46": [6.22, 6.57, 7.38], "O47": [10.91, 5.13, 6.61], "O48": [0.17, 11.58, 5.33], "O49": [8.94, 6.93, 8.77], "O50": [10.26, 6.12, 2.58], "O51": [5.58, 9.43, 6.55], "O52": [8.47, 3.92, 8.38], "O53": [4.4, 3.28, 8.46], "O54": [2.92, 3.92, 11.28], "O55": [3.86, 4.99, 5.91], "O56": [12.84, 6.0, 4.26], "O57": [6.54, 7.21, 10.6], "O58": [2.16, 9.82, 9.03], "O59": [6.74, 2.1, 6.32], "O60": [6.37, 0.97, 2.03], "O61": [1.81, 2.81, 5.64], "O62": [5.86, 7.16, 4.21], "O63": [1.36, 10.24, 11.85], "O64": [5.23, 9.75, 0.22], "O65": [5.13, 9.86, 9.39], "O66": [8.86, 0.67, 4.42], "O67": [4.46, 12.48, 5.9], "O68": [12.52, 8.84, 2.68], "O69": [11.47, 10.37, 8.65], "O70": [3.43, 11.86, 10.85], "O71": [0.65, 5.27, 0.39], "O72": [5.96, 6.87, 1.39], "O73": [3.56, 6.82, 10.21], "O74": [2.58, 9.47, 6.21], "O75": [9.76, 10.01, 4.17], "O76": [1.96, 0.55, 8.1], "O77": [4.83, 2.62, 4.08], "O78": [1.05, 4.01, 8.54], "O79": [11.15, 2.11, 8.19], "O80": [6.52, 4.14, 2.39], "O81": [6.75, 11.35, 4.43], "O82": [8.04, 13.15, 10.68], "O83": [10.39, 4.28, 11.19], "O84": [0.61, 11.32, 2.32], "O85": [4.95, 1.61, 10.93], "O86": [12.11, 9.07, 5.85], "O87": [11.63, 2.87, 2.13], "O88": [8.2, 9.97, 10.22], "O89": [8.64, 4.17, 4.69], "O90": [7.45, 9.22, 2.36], "O91": [10.29, 12.47, 1.75], "O92": [10.29, 8.6, -0.15], "O93": [3.28, 4.7, 1.86], "O94": [2.38, 6.64, 7.57], "O95": [11.16, 2.42, 5.19], "O96": [3.21, 1.4, 1.52], "O97": [11.44, 12.35, 11.29], "O98": [5.79, 12.6, 8.54], "O99": [9.22, 12.53, 7.67], "O100": [3.27, 7.61, 0.82], "O101": [3.46, 10.71, 2.91], "O102": [8.82, 7.14, 4.86], "O103": [11.84, 6.82, 9.96], "O104": [8.43, 9.8, 6.94], "Ag105": [6.88, 8.6, 8.55]}}, "gap_in_hse06_ev": 4.7, "gap_in_r2scan_ev": 3.69, "levels": [{"charges": "+1/0", "above_valence_edge_in_hse06_ev": 1.41, "below_conduction_edge_in_hse06_ev": 3.29, "above_valence_edge_in_r2scan_ev": 0.34, "notes_on_hse06": ["Here a carrier lies mainly on the film's atoms beyond the defect's first neighbours at charge +1, in a trap that the film has anyway or that the defect made."]}, {"charges": "0/−1", "above_valence_edge_in_hse06_ev": 1.43, "below_conduction_edge_in_hse06_ev": 3.27, "above_valence_edge_in_r2scan_ev": 0.95}, {"charges": "−1/−2", "above_valence_edge_in_hse06_ev": 1.76, "below_conduction_edge_in_hse06_ev": 2.93, "above_valence_edge_in_r2scan_ev": 1.33}], "vertical_levels": [{"from_charge": "0", "to_charge": "−1", "above_valence_edge_in_hse06_ev": 2.76, "below_conduction_edge_in_hse06_ev": 1.93}, {"from_charge": "−1", "to_charge": "0", "above_valence_edge_in_hse06_ev": 0.3, "below_conduction_edge_in_hse06_ev": 4.39}, {"from_charge": "−1", "to_charge": "−2", "above_valence_edge_in_hse06_ev": 3.09, "below_conduction_edge_in_hse06_ev": 1.6}, {"from_charge": "−2", "to_charge": "−1", "above_valence_edge_in_hse06_ev": 0.62, "below_conduction_edge_in_hse06_ev": 4.08}], "u_by_charge_in_hse06_ev": {"−1": 0.33}, "states_in_hse06": [{"charge": "+1", "unpaired_electrons": 1, "carriers": "some trapped elsewhere in the film", "lowest_of_the_charges_tried_at_fermi_levels": "below 1.41 eV", "formation_energy_in_r2scan_ev": 8.71, "correction_included_in_hse06_ev": 0.07, "bonds_of_the_added_Ag": "O at 2.16, O at 2.19, O at 2.19, O at 2.21 Å", "new_bonds_between_anions": ["O75–O90 at 1.46 Å"], "atoms_with_most_spin": [{"atom": "Ag105", "spin": 0.42}, {"atom": "O51", "spin": 0.2, "from_the_added_atom_angstrom": 2.2, "bonds": "Ag at 2.16, La at 2.40, La at 2.52, La at 2.53, La at 3.12 Å"}, {"atom": "O65", "spin": 0.14, "from_the_added_atom_angstrom": 2.2, "bonds": "Ag at 2.19, La at 2.39, La at 2.44, La at 2.44 Å"}, {"atom": "O46", "spin": 0.13, "from_the_added_atom_angstrom": 2.2, "bonds": "Ag at 2.21, La at 2.27, La at 2.45, La at 2.91 Å"}], "trapped_pairs": [{"what": "two holes, in a new bond", "mainly_on": [{"atom": "O75", "from_the_added_atom_angstrom": 6.0, "bonds": "O at 1.46, La at 2.52, La at 2.60, La at 2.60 Å"}, {"atom": "O90", "from_the_added_atom_angstrom": 6.5, "bonds": "O at 1.46, La at 2.51, La at 2.66, La at 3.07 Å"}]}], "other_minima": [{"uncorrected_energy_over_this_in_hse06_ev": 0.75, "unpaired_electrons": 1, "carriers": "on or beside the defect"}, {"uncorrected_energy_over_this_in_hse06_ev": 1.22, "unpaired_electrons": 1, "carriers": "on or beside the defect"}, {"uncorrected_energy_over_this_in_hse06_ev": 1.33, "unpaired_electrons": 1}, {"uncorrected_energy_over_this_in_hse06_ev": 1.66, "unpaired_electrons": 3, "carriers": "on or beside the defect"}, {"uncorrected_energy_over_this_in_hse06_ev": 1.79, "unpaired_electrons": 3}, {"uncorrected_energy_over_this_in_hse06_ev": 1.95, "unpaired_electrons": 3, "carriers": "on or beside the defect"}], "unpaired_electrons_tried_in_either_method": [1, 3], "starts": {"HSE06": 8, "r²SCAN": 32}, "largest_force_ev_per_angstrom": 0.017, "relaxed_positions_of_atoms_that_moved_over_0.15_angstrom": {"La2": [9.38, 12.11, 10.19], "La9": [10.31, 8.46, 9.46], "La14": [10.93, 0.8, 3.29], "La15": [5.76, 11.73, 11.1], "La16": [8.18, 11.61, 2.24], "La17": [4.81, 6.02, 12.25], "La19": [6.69, 2.56, 9.44], "La21": [4.63, 8.77, 2.38], "La22": [4.66, 5.46, 8.51], "La24": [4.79, 12.31, 3.73], "La25": [1.54, 4.97, 6.22], "La30": [8.01, 8.75, 12.28], "La32": [10.71, 10.97, 6.55], "La33": [9.36, 2.43, 6.83], "La34": [1.33, 3.03, 0.99], "La35": [8.25, 5.61, 10.31], "La36": [11.29, 4.63, 8.76], "La38": [4.9, 2.53, 1.0], "La39": [7.27, 12.02, 7.04], "La40": [10.76, 2.17, 11.93], "O42": [3.03, 7.54, 3.83], "O43": [6.08, 4.82, 10.48], "O44": [0.82, 1.69, 11.51], "O46": [6.35, 6.6, 7.53], "O47": [10.8, 4.88, 6.46], "O49": [9.64, 6.47, 8.57], "O51": [5.64, 9.38, 6.69], "O53": [4.55, 3.11, 8.44], "O57": [7.87, 8.08, 10.1], "O59": [6.88, 1.99, 6.31], "O60": [6.14, 0.98, 2.12], "O64": [4.36, 10.16, 0.49], "O65": [5.14, 10.02, 9.56], "O66": [8.59, 0.53, 3.97], "O67": [4.96, 12.38, 6.1], "O68": [12.44, 8.72, 2.62], "O70": [3.32, 12.15, 10.78], "O72": [6.04, 7.33, 1.15], "O73": [3.75, 6.79, 10.3], "O75": [9.43, 9.77, 3.43], "O76": [2.07, 0.55, 7.89], "O78": [1.28, 4.15, 8.56], "O79": [11.36, 2.31, 8.14], "O80": [6.33, 4.27, 2.28], "O81": [6.24, 10.51, 3.44], "O82": [9.12, 14.15, 10.91], "O83": [10.52, 4.62, 11.02], "O84": [0.47, 11.2, 2.28], "O85": [5.12, 1.76, 11.08], "O88": [7.96, 11.12, 11.98], "O89": [8.53, 4.27, 4.54], "O90": [8.67, 9.0, 2.45], "O91": [10.26, 12.44, 1.55], "O92": [10.25, 8.48, -0.36], "O94": [2.61, 6.72, 7.51], "O95": [10.97, 2.27, 5.14], "O96": [3.05, 1.34, 1.65], "O98": [7.06, 12.52, 9.26], "O99": [9.49, 12.57, 7.79], "O101": [3.24, 10.73, 3.1], "O103": [12.31, 7.28, 9.46], "O104": [8.6, 10.13, 6.55], "Ag105": [6.43, 8.58, 8.53]}}, {"charge": "0", "unpaired_electrons": 0, "carriers": "on or beside the defect", "lowest_of_the_charges_tried_at_fermi_levels": "above 1.41 eV and below 1.43 eV", "formation_energy_in_r2scan_ev": 9.05, "bonds_of_the_added_Ag": "O at 2.00, O at 2.01, O at 2.04, O at 2.04 Å", "other_minima": [{"uncorrected_energy_over_this_in_hse06_ev": 0.0, "unpaired_electrons": 0, "carriers": "some trapped elsewhere in the film"}, {"uncorrected_energy_over_this_in_hse06_ev": 0.6, "unpaired_electrons": 0}, {"uncorrected_energy_over_this_in_hse06_ev": 0.69, "unpaired_electrons": 2}], "unpaired_electrons_tried_in_either_method": [0, 2], "starts": {"HSE06": 4, "r²SCAN": 41}, "largest_force_ev_per_angstrom": 0.035, "relaxed_positions_of_atoms_that_moved_over_0.15_angstrom": {"La1": [4.0, 7.6, 5.86], "La2": [9.45, 12.14, 10.04], "La5": [1.48, 9.87, 4.27], "La6": [0.89, 8.58, 7.73], "La9": [10.15, 8.56, 9.45], "La10": [2.59, 11.59, 1.1], "La13": [2.99, 2.12, 9.97], "La15": [5.9, 11.78, 11.1], "La17": [4.6, 5.88, 12.12], "La18": [8.65, 5.76, 6.68], "La19": [6.77, 2.59, 9.33], "La20": [10.77, 6.47, 0.46], "La22": [4.68, 5.52, 8.46], "La24": [4.9, 12.36, 3.92], "La26": [11.6, 10.4, 0.88], "La27": [1.52, 5.75, 10.14], "La28": [1.12, 11.9, 10.04], "La30": [7.8, 8.87, 12.3], "La31": [7.7, 6.15, 2.65], "La34": [1.33, 3.05, 0.93], "La35": [8.23, 5.65, 10.42], "La38": [5.02, 2.43, 1.08], "La39": [7.21, 11.96, 6.95], "La40": [10.7, 2.17, 12.01], "O43": [6.08, 4.84, 10.38], "O44": [0.81, 1.68, 11.41], "O46": [6.53, 6.71, 7.6], "O47": [11.08, 5.06, 6.5], "O49": [9.64, 6.45, 8.72], "O50": [10.1, 6.04, 2.59], "O51": [5.48, 9.22, 6.85], "O52": [8.52, 3.91, 8.23], "O53": [4.55, 3.21, 8.47], "O55": [4.01, 5.01, 6.0], "O57": [7.48, 8.01, 10.08], "O58": [2.14, 9.98, 9.08], "O60": [6.24, 0.88, 2.18], "O62": [5.73, 7.06, 4.16], "O64": [4.57, 10.03, 0.45], "O65": [5.29, 9.99, 9.51], "O66": [8.86, 0.73, 4.22], "O67": [4.75, 12.46, 6.24], "O68": [12.04, 8.33, 2.08], "O69": [11.31, 10.24, 8.47], "O70": [3.45, 12.13, 10.88], "O72": [5.9, 6.97, 1.12], "O76": [2.12, 0.68, 8.05], "O78": [1.03, 4.2, 8.55], "O79": [11.28, 2.15, 8.12], "O81": [6.8, 11.24, 4.58], "O82": [9.17, 14.21, 10.85], "O83": [10.46, 4.63, 11.13], "O84": [0.62, 11.07, 2.35], "O85": [5.23, 1.82, 11.09], "O88": [8.06, 11.11, 11.71], "O90": [7.31, 9.14, 2.47], "O92": [10.05, 8.69, -0.36], "O96": [3.08, 1.34, 1.57], "O98": [7.05, 12.59, 9.22], "O99": [9.42, 12.49, 7.61], "O100": [3.14, 7.5, 0.77], "O101": [3.5, 10.68, 3.16], "O103": [12.27, 7.61, 9.68], "Ag105": [6.32, 8.52, 8.53]}}, {"charge": "−1", "unpaired_electrons": 1, "carriers": "on or beside the defect", "lowest_of_the_charges_tried_at_fermi_levels": "above 1.43 eV and below 1.76 eV", "formation_energy_in_r2scan_ev": 10.0, "correction_included_in_hse06_ev": 0.12, "bonds_of_the_added_Ag": "O at 2.15, O at 2.15, O at 2.24, O at 2.24 Å", "atoms_with_most_spin": [{"atom": "Ag105", "spin": 0.43}, {"atom": "O51", "spin": 0.18, "from_the_added_atom_angstrom": 2.2, "bonds": "Ag at 2.15, La at 2.39, La at 2.51, La at 2.54, La at 3.11 Å"}, {"atom": "O46", "spin": 0.13, "from_the_added_atom_angstrom": 2.2, "bonds": "Ag at 2.24, La at 2.26, La at 2.43, La at 3.00 Å"}, {"atom": "O65", "spin": 0.13, "from_the_added_atom_angstrom": 2.2, "bonds": "Ag at 2.24, La at 2.40, La at 2.42, La at 2.43 Å"}], "unpaired_electrons_tried_in_either_method": [1], "starts": {"HSE06": 1, "r²SCAN": 25}, "largest_force_ev_per_angstrom": 0.011, "relaxed_positions_of_atoms_that_moved_over_0.15_angstrom": {"La2": [9.43, 12.15, 10.04], "La5": [1.47, 9.86, 4.27], "La6": [0.88, 8.57, 7.73], "La9": [10.13, 8.55, 9.42], "La10": [2.59, 11.58, 1.11], "La13": [2.96, 2.15, 9.95], "La15": [5.86, 11.78, 11.08], "La17": [4.6, 5.9, 12.12], "La19": [6.76, 2.61, 9.34], "La20": [10.77, 6.48, 0.47], "La22": [4.64, 5.53, 8.46], "La24": [4.91, 12.37, 3.91], "La26": [11.59, 10.41, 0.88], "La27": [1.52, 5.74, 10.14], "La28": [1.11, 11.91, 10.04], "La30": [7.83, 8.88, 12.28], "La31": [7.7, 6.15, 2.65], "La34": [1.31, 3.06, 0.93], "La35": [8.24, 5.69, 10.42], "La38": [4.99, 2.45, 1.07], "La39": [7.18, 11.95, 6.95], "La40": [10.7, 2.19, 11.99], "O43": [6.09, 4.86, 10.39], "O44": [0.74, 1.75, 11.39], "O46": [6.38, 6.59, 7.46], "O47": [11.11, 5.05, 6.47], "O49": [9.63, 6.44, 8.65], "O50": [10.11, 6.05, 2.61], "O51": [5.51, 9.35, 6.68], "O52": [8.52, 3.91, 8.22], "O53": [4.55, 3.2, 8.46], "O57": [7.72, 8.05, 10.09], "O58": [2.11, 9.99, 9.07], "O60": [6.23, 0.9, 2.15], "O62": [5.74, 7.05, 4.12], "O64": [4.51, 10.07, 0.46], "O65": [5.13, 10.06, 9.55], "O66": [8.87, 0.77, 4.16], "O67": [4.74, 12.47, 6.22], "O68": [12.04, 8.35, 2.1], "O69": [11.31, 10.25, 8.46], "O70": [3.39, 12.22, 10.93], "O72": [5.91, 7.01, 1.07], "O76": [2.11, 0.7, 8.05], "O78": [1.05, 4.19, 8.54], "O81": [6.84, 11.32, 4.57], "O82": [9.16, 14.22, 10.85], "O83": [10.46, 4.68, 11.1], "O84": [0.61, 11.07, 2.36], "O85": [5.21, 1.84, 11.09], "O88": [8.03, 11.14, 11.72], "O90": [7.28, 9.19, 2.48], "O92": [10.07, 8.7, -0.35], "O96": [3.06, 1.36, 1.58], "O98": [7.04, 12.6, 9.22], "O99": [9.41, 12.5, 7.6], "O100": [3.15, 7.51, 0.79], "O101": [3.5, 10.68, 3.18], "O103": [12.26, 7.57, 9.66], "Ag105": [6.43, 8.59, 8.47]}}, {"charge": "−2", "unpaired_electrons": 0, "carriers": "on or beside the defect", "lowest_of_the_charges_tried_at_fermi_levels": "above 1.76 eV", "formation_energy_in_r2scan_ev": 11.33, "correction_included_in_hse06_ev": 0.35, "bonds_of_the_added_Ag": "O at 2.30, O at 2.40, O at 2.49, O at 2.50 Å", "other_minima": [{"uncorrected_energy_over_this_in_hse06_ev": 0.23, "unpaired_electrons": 0}], "unpaired_electrons_tried_in_either_method": [0, 2], "starts": {"HSE06": 2, "r²SCAN": 20}, "largest_force_ev_per_angstrom": 0.026, "relaxed_positions_of_atoms_that_moved_over_0.15_angstrom": {"La2": [9.47, 12.13, 10.0], "La6": [0.88, 8.53, 7.72], "La9": [10.19, 8.5, 9.52], "La10": [2.64, 11.59, 1.1], "La11": [3.82, 10.82, 7.63], "La13": [2.97, 2.13, 9.94], "La15": [5.89, 11.73, 11.04], "La17": [4.65, 5.91, 12.14], "La19": [6.77, 2.59, 9.34], "La22": [4.65, 5.5, 8.45], "La24": [4.91, 12.35, 3.91], "La27": [1.58, 5.71, 10.13], "La28": [1.14, 11.87, 10.04], "La30": [7.96, 8.82, 12.38], "La34": [1.34, 3.06, 0.94], "La35": [8.23, 5.67, 10.41], "La38": [5.0, 2.44, 1.04], "La39": [7.16, 11.95, 6.95], "La40": [10.72, 2.16, 11.96], "O43": [6.1, 4.83, 10.4], "O44": [0.75, 1.76, 11.39], "O46": [6.32, 6.45, 7.38], "O47": [11.16, 5.06, 6.45], "O49": [9.65, 6.44, 8.62], "O51": [5.44, 9.41, 6.4], "O52": [8.53, 3.9, 8.2], "O53": [4.57, 3.16, 8.46], "O57": [7.94, 7.98, 10.24], "O58": [2.1, 9.96, 9.05], "O60": [6.24, 0.9, 2.13], "O62": [5.8, 6.98, 4.09], "O64": [4.53, 10.07, 0.45], "O65": [5.03, 10.13, 9.52], "O66": [8.9, 0.83, 4.13], "O67": [4.73, 12.47, 6.2], "O69": [11.28, 10.26, 8.52], "O70": [3.38, 12.24, 10.94], "O72": [5.98, 7.04, 1.06], "O76": [2.1, 0.65, 8.04], "O79": [11.25, 2.17, 8.09], "O81": [6.9, 11.43, 4.58], "O82": [9.19, 14.2, 10.84], "O83": [10.49, 4.62, 11.07], "O85": [5.24, 1.8, 11.07], "O88": [8.09, 11.02, 11.6], "O90": [7.23, 9.31, 2.5], "O96": [3.07, 1.36, 1.59], "O98": [7.09, 12.6, 9.22], "O99": [9.42, 12.51, 7.57], "O101": [3.5, 10.65, 3.18], "O103": [12.28, 7.5, 9.7], "Ag105": [6.62, 8.66, 8.48]}}]}